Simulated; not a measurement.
{"material": "amorphous In₇₅Si₁₉Sn₆ oxide", "nominal_atomic_percent": {"In": 28.57, "O": 61.9, "Si": 7.24, "Sn": 2.29}, "how_its_cells_were_made": "The learned potential PET-MAD-S 1.6 cooled 6 melts of about 98 atoms (starting temperature 3100 to 4100 K) at 68 to 90 K/ps, with its pressure corrected to DFT's, to 45% of their starting temperature, and then to 300 K in a few ps. VASP, in r²SCAN+rVV10 without spin, then relaxed each glass's atoms and volume at 0 K. Springs kept the hot anions from pairing. So fast a quench leaves more disorder than a real glass has, and the composition may really crystallise or unmix.", "cell": "Number 2 of 6. One cell's values scatter about the glass's.", "atoms_in_the_cell": {"In": 28, "O": 62, "Si": 7, "Sn": 3}, "structure": {"method": "A learned potential's quench, last relaxed in r²SCAN+rVV10 by our DFT code.", "cubic_cell_side_angstrom": 10.768, "positions_angstrom": {"In": [[9.49, 5.17, 6.81], [5.84, 4.95, 9.44], [3.98, 4.35, 3.66], [1.34, 6.66, 4.57], [0.03, 2.89, 9.47], [0.28, 3.53, 1.88], [1.75, 4.12, 6.61], [0.66, 7.98, 1.52], [6.47, 6.29, 1.71], [8.14, 3.04, 3.81], [5.27, 0.85, 9.53], [7.38, 7.68, 5.2], [4.06, 6.65, 6.67], [9.15, 5.61, 10.37], [7.85, 9.07, 1.26], [2.5, 9.74, 5.18], [10.66, 0.47, 1.27], [10.41, 1.13, 6.3], [3.06, 10.35, 1.5], [3.31, 2.67, 10.75], [7.6, 2.72, 0.6], [1.08, 9.31, 9.15], [5.57, 1.05, 2.77], [5.54, 9.78, 6.77], [4.91, 1.92, 5.79], [8.04, 8.01, 8.78], [4.48, 8.22, 3.19], [8.19, 10.7, 4.18]], "O": [[0.12, 7.28, 10.22], [7.39, 0.14, 2.2], [1.56, 0.95, 5.09], [2.13, 6.41, 1.42], [6.57, 2.98, 2.37], [4.15, 8.71, 1.0], [3.76, 0.26, 6.53], [10.18, 8.68, 7.98], [6.62, 1.5, 4.64], [4.45, 1.02, 0.84], [6.6, 9.56, 4.85], [8.61, 3.22, 9.52], [9.76, 9.92, 5.6], [6.49, 4.06, 7.53], [7.89, 6.38, 3.68], [4.11, 10.32, 3.39], [2.75, 4.79, 10.17], [2.65, 7.87, 9.34], [1.32, 9.77, 0.43], [0.02, 4.58, 0.15], [7.4, 0.96, 10.08], [3.51, 4.07, 1.65], [4.16, 8.44, 5.66], [6.48, 8.2, 2.53], [7.93, 4.45, 5.41], [9.37, 4.51, 2.79], [2.24, 8.35, 3.45], [1.06, 8.27, 5.94], [8.72, 9.5, 10.08], [9.36, 2.95, 6.93], [2.99, 5.46, 5.11], [4.83, 6.13, 3.03], [5.34, 3.87, 5.18], [10.64, 6.82, 3.13], [8.73, 0.53, 7.87], [3.22, 2.64, 6.83], [6.73, 7.8, 10.51], [10.21, 0.79, 9.94], [1.41, 3.25, 3.58], [7.12, 8.55, 7.13], [1.66, 0.8, 2.53], [8.4, 5.99, 8.49], [3.2, 1.26, 9.08], [1.04, 2.19, 7.66], [3.69, 2.15, 3.87], [0.25, 4.78, 8.35], [1.3, 2.29, 0.35], [0.3, 5.05, 5.5], [2.46, 5.81, 7.59], [9.46, 1.55, 4.44], [9.36, 7.27, 5.93], [8.82, 6.79, 1.36], [9.44, 2.16, 1.59], [7.22, 4.9, 0.3], [6.03, 6.23, 5.96], [5.36, 3.0, 10.03], [4.69, 6.11, 0.32], [1.55, 10.58, 7.54], [6.09, 1.27, 7.52], [5.07, 9.66, 8.9], [9.85, 9.45, 2.03], [5.12, 6.64, 8.52]], "Si": [[9.21, 6.13, 2.83], [3.27, 5.47, 0.84], [8.77, 0.22, 9.47], [2.53, 1.21, 7.56], [10.27, 8.57, 6.36], [2.06, 1.78, 3.77], [6.46, 4.69, 6.0]], "Sn": [[1.49, 6.11, 9.32], [4.68, 8.0, 9.99], [7.74, 2.39, 7.89]]}}, "density": {"method": "The volume that VASP's r²SCAN+rVV10 gave after the learned potential's quench.", "known_error": "It was 4% from the measured density (root mean square) in 45 oxide glasses and dense films.", "g_per_cm3": 6.33}, "thermal_conductivity": {"method": "Calculated by the harmonic theory of Allen and Feldman, in r²SCAN+rVV10 without spin, by our plane-wave PAW DFT code. That relaxed the cell's atoms again at its volume, to 0.003 eV/Å, and found its force constants by perturbation theory, at 500 eV and Γ. They were interpolated to 4×4×4 wavevectors, with the long-ranged forces of the Born charges. A mode's diffusivity sums its couplings to the others by the heat flux, and we gave that sum's delta function a Gaussian's standard deviation of 1.1 meV, which is four spacings of the lower half of the modes. The modes have Bose–Einstein statistics, and the structure is frozen at every temperature. Anharmonicity, the long free paths of sound waves, any electrons' heat and a film's interfaces are left out.", "known_error": "It usually reads low, and it failed its check on films. For about 55 bulk oxide glasses at room temperature, it gave a median 0.8 of the measured value, and 0.65 to 1.1 for eight in ten. About a quarter of those were measured as diffusivities, which we multiplied by our own heat capacities. For 19 oxide and nitride films the median was 0.8 too, but that range was 0.5 to 1.6, and it predicted the changes between one laboratory's films no better than assuming none. In–Zn and In–Ga–Zn oxides read 0.45 to 0.75, and no oxide of Hf or Zr could be checked. Other temperatures are nearly unchecked, and the cold values can be much lower still, as Si₃N₄'s was at 100 K.", "cautions": ["Some of these results are doubtful; see the notes after them."], "at_300_k_w_per_m_k": 0.754, "along_x_y_and_z_at_300_k_w_per_m_k": [0.724, 0.783, 0.754], "by_temperature_w_per_m_k": {"100 K": 0.427, "150 K": 0.56, "200 K": 0.65, "250 K": 0.711, "300 K": 0.754, "400 K": 0.805, "500 K": 0.833, "600 K": 0.85}, "notes_on_the_results": {"cautions": ["In this cell, the Bragg reflections are near or over our limit for a glass, so there may be some crystalline order."]}}, "dielectric_response": {"method": "Perturbation theory in r²SCAN+rVV10 by our DFT code, on a shifted 2×2×2 mesh, with the ions' part from the harmonic modes at Γ. One soft mode can dominate that part in a cell.", "known_error": "These weren't themselves checked against measurements. In 356 oxide cells both constants were a median 2% above those of a method in VASP, whose static constant erred by about 25% against measured oxides. That one was 1.6 to 1.8 times too high for five of nine films with much La or Zr, and only 0.4 to 0.6 of the four highest measured constants, those of Nb₂O₅, SrTa₂O₆, LaLuO₃ and a bismuth borate.", "electronic_dielectric_constant": 4.15, "static_dielectric_constant": 19.1, "mean_born_charges_e": {"In": 3.33, "O": -2.07, "Si": 3.31, "Sn": 3.96}}, "run_times": ["r²SCAN+rVV10 relaxation, perturbation theory with a field and Allen–Feldman sums in our DFT code (100 atoms): 598 s on 16 vCPUs (AMD EPYC)."]}